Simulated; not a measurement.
{"formula": "TiNbMnRh", "space_group": "P4mm", "property": "magnetocrystalline anisotropy and orbital moments", "method": {"name": "r²SCAN with spin–orbit coupling, in the projected form, by second variation, summed by tetrahedra", "program": "dft", "known_error": "On 20 ferromagnetic metals in our tests, given their measured structures and orders, it had the measured easy direction for 16 and the anisotropy constant within a factor of two for 10, but another order can reverse its sign. r²SCAN has no unique form for spins that can tilt. On 60 random magnets with small cells, in the DFT code but with smearing, older PAW data and coarser k-meshes, the spin–orbit part in its multicollinear form, which we trust less, differed from the projected form's by a median of 21%, and had the other sign for 6. In the projected form, second variation came within 10% of self-consistent runs for 56 of the 58 of those that had both."}, "notes": ["The anisotropy is for 0 K, and includes the dipolar energy. We haven't tested the orbital moments against measurements.", "The remaining notes are on the crystal's structure and ground state.", "r²SCAN can give a metal moments that are too large, or that the real one lacks, and can choose the wrong order."], "structure": {"cell": {"a": 2.935, "c": 7.099}, "sites": [["Ti", "1a", 0, 0, 0], ["Nb", "1a", 0, 0, 0.5043], ["Mn", "1b", 0.5, 0.5, 0.2355], ["Rh", "1b", 0.5, 0.5, 0.7765]], "relaxed_in": "r²SCAN", "starting_structure": "a calculated one from the Alexandria database"}, "values": {"anisotropy_constant_MJ_per_m3": 0.029, "anisotropy_energy_meV_per_magnetic_atom": 0.011, "easy_axis": "c", "direction_is_clear_of_the_k_point_error": false, "orbital_moments_μB": {"spins along c": {"Ti": -0.006, "Nb": -0.006, "Mn": 0.006, "Rh": 0.007}, "spins along a": {"Ti": -0.006, "Nb": 0.0, "Mn": 0.009, "Rh": 0.009}}}, "ground_state": {"method": "r²SCAN", "program": "dft", "energy_above_hull_meV_per_atom": 89, "magnetic_order": "antiferromagnetic"}, "notes_on_the_results": {"notes": ["In the calculated order, spins are parallel out to 6.56 Å, and opposed in all of the Mn–Mn pairs at 7.10 Å and in all at 7.68 Å. The real crystal's pattern can be another.", "Spin–orbit coupling is added to the collinear state by second variation. In r²SCAN the spin moments within atomic spheres are Ti ±0.68, Nb ±0.27, Mn ±3.21, Rh ±0.09 μB. The magnetic atoms are taken to be those of Mn.", "The easy axis comes out as c. Spins at right angles to it, along a, cost 0.0109 meV per magnetic atom more, so K = 0.0286 MJ/m³, to within about 0.0170 from the k-points and how they are summed. K is too near its error, so which direction is easier isn't settled.", "In meV per magnetic atom, the energy along a less that along c is made of +0.113 from spin–orbit coupling in second variation with smearing, +0.013 from removing the smearing and −0.115 from the dipolar fields between the atoms (without a sample's shape). Half the change in each element's spin–orbit energy is Ti +0.005, Nb +0.029, Mn +0.009, Rh +0.065. That splits what two elements cause together equally between them, and would add up to the first part if second order were exact.", "Orbital moments are means over a site's atoms, projected on orthogonalised (Löwdin) atomic orbitals, in second variation, and positive where parallel to the atom's spin.", "The dipolar part is summed over the spin density of the run without spin–orbit coupling. It leaves out each atom's field on itself, taking an atom to be all the points that lie nearest to it.", "In its projected form, r²SCAN sees the spin density only along the direction that is being tested, so a tilt of the spins away from that direction has no exchange field.", "The finest k-mesh has 4,056 points. The directions' energies are summed on it by tetrahedra, which have no smearing but converge more slowly with the k-mesh. The density, the spin and orbital moments and the elements' shares have a Gaussian smearing of 0.1 eV. The PAW data and the cutoff, of 528 eV, are the defaults of the DFT code."]}, "run_times": {"this_property": ["r²SCAN single point (8 atoms, 507 k-points, spin-polarised): 19 s on 4 vCPUs (Intel Xeon).", "NumPy and SciPy, dipolar sum over the spin density: 3 s on 4 vCPUs (Intel Xeon).", "r²SCAN single point with force-theorem magnetic anisotropy, continued from the converged state (8 atoms, 507 k-points, 4,056-point k-mesh for the non-self-consistent bands, spin-polarised): 6.2 min on 4 vCPUs (Intel Xeon).", "Together these used 26 vCPU-minutes."]}}